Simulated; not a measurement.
{"formula": "Rb3BaMg2Cl9", "space_group": "P-3m1", "property": "effective masses", "method": {"name": "r²SCAN+rVV10 without spin–orbit coupling or phonons, as the bare bands' conductivity masses, averaged over each edge's carriers at 300 K", "program": "The DFT code and BoltzTraP2 26.3.1", "known_error": "In our tests against HSE06 with spin–orbit coupling, r²SCAN's mean masses were 8% off for the electrons of 12 semiconductors and 13% off for the holes of nine, which were mostly too light."}, "notes": ["A carrier's mass is the harmonic mean over directions.", "The distance to the next band is the least at one k-point, among the states within 0.1 eV of the edge.", "Spin–orbit coupling splits a degenerate valence top, and can make the holes' density-of-states mass lighter.", "The remaining notes are on the crystal's structure and ground state.", "The gap of a halide in r²SCAN+rVV10 is typically 25 to 35% too narrow, by our tests."], "structure": {"cell": {"a": 7.229, "c": 9.786}, "sites": [["Rb", "1a", 0, 0, 0], ["Rb", "2d", "1/3", "2/3", 0.2698], ["Ba", "1b", 0, 0, 0.5], ["Mg", "2d", "1/3", "2/3", 0.8499], ["Cl", "3e", 0.5, 0, 0], ["Cl", "6i", 0.1729, 0.8271, 0.7075]], "relaxed_in": "r²SCAN+rVV10", "starting_structure": "a calculated one from the Alexandria database"}, "values": {"electron_mass_mₑ": 0.54, "electron_masses_by_direction_mₑ": {"in the ab plane": 0.55, "along c": 0.5}, "electron_density_of_states_mass_mₑ": 0.52, "effective_density_of_conduction_states_at_300_K_per_cm3": 9.5e+18, "conduction_bottom_at": "Γ", "distance_to_the_next_conduction_band_eV": 0.85, "hole_mass_mₑ": 2.9, "hole_masses_by_direction_mₑ": {"in the ab plane": 2.2, "along c": 6.3}, "hole_density_of_states_mass_mₑ": 9.3, "effective_density_of_valence_states_at_300_K_per_cm3": 7.2e+20, "valence_top_at": "A", "distance_to_the_next_valence_band_eV": 0.0}, "ground_state": {"method": "r²SCAN+rVV10", "program": "dft", "energy_above_hull_meV_per_atom": 67, "magnetic_order": "none"}, "notes_on_the_results": {"notes": ["Two bands meet at the valence top, to within 5 meV."]}, "run_times": {"this_property": ["r²SCAN+rVV10 single point with band energies, 5 runs (15 atoms, 36 k-points): from 5 s (bands at 24 k-points) to 32 s (bands at 320 k-points) on 16 vCPUs, summing to 1.7 min.", "r²SCAN+rVV10 single point with band energies (15 atoms, 36 k-points, bands at 7 k-points): 24 s on 4 vCPUs (Intel Xeon).", "BoltzTraP2, band interpolation and Boltzmann transport (15 atoms, 10 bands, 390 irreducible k-points): 12 s on 4 vCPUs (Intel Xeon).", "Together these used 30 vCPU-minutes."]}}